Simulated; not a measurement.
{"material": "amorphous Mg₀.₈La₀.₂O₁.₁ on GaN", "family": "amorphous insulators on GaN and silicon carbide", "design": {"channel": "GaN", "host": "Mg", "guest": "La", "share": 0.2, "nitrogen": 0}, "what": "one periodic stack of amorphous Mg₀.₈La₀.₂O₁.₁ and GaN(0001), with two interfaces", "formula": "Ga120La12Mg48H18N120O75", "method": "Quenched from the melt with the learned potential PET-MAD, and partly relaxed in r²SCAN with the channel's inner planes held. The barriers use this stack's line-up, HSE06 edges for the channel, and dielectric-dependent PBE0 edges for the vibrating glass. The channel is two mirrored halves, whose backs are capped with hydrogen and face each other across a gap.", "check_against_measurements": {"summary": "Barriers for holes were compared with 18 photoemission values from three groups, mostly of simple oxides on GaN. A change of insulator within one group's values was 0.63 eV off, against 1.03 eV for predicting no change, but among the metal oxides alone it was hardly better than predicting no change. Barriers for electrons failed the same check (1.6 eV off, no better than no change), and oxynitrides, the interface's own dipole and the other properties are unchecked.", "properties": {"barrier for holes": {"bar": "missed, with an error in a change of 0.63 eV, where 0.5 was allowed and predicting no change gives 1.03", "least_change_taken_as_resolved": "0.65 eV"}}, "failed": {"barrier for electrons": "an error in a change of 1.63 eV, against a bar of 0.50 and 1.60 for predicting no change"}}, "known_limit": "Against 12 measured cases on GaN and SiC, ten of this method's conduction edges were within about 0.8 eV, as often high as low. MgO's was about 3 eV too low, and that of an oxide of Al and Ti 1.5 eV too high. So a change in the barrier for electrons between insulators was no better than predicting none.", "caveats": ["By our own rule, a cell is partly crystallised if its cations' strongest Bragg peak is over half a perfect crystal's. Glassy ones have 0.15 to 0.4 of it, and some lie between.", "The hybrid's gaps of these glasses can miss those of real films by about 2 eV either way. Silica's is 9.9 eV against a measured 8.9 (Afanas'ev and Stesmans, 2000), and MgO's barriers on GaN are 2.3 eV for holes and 0.1 for electrons, against a measured 1.2 and 2.8 (Supardan and colleagues, 2019)."], "why_null": "On GaN, this method put the conduction edge about 3 eV too low for MgO, and 1.5 eV too high for an oxide of Al and Ti, so it gives no barrier for electrons for insulators like those.", "against_photoemission": "This very pair wasn't compared. In the check's MgO on GaN, the insulator's conduction edge over the channel's valence edge is 2.91 eV below one group's measured value, and the barrier for holes is 1.12 eV above one group's measured value. This design may miss by another amount.", "quench_ps": 13.8, "partly_crystallised": false, "strongest_bragg_peak_of_the_cations": 0.392, "barriers_ev": {"electrons": null, "holes": 1.546}, "r2scan_gap_at_one_k_point_ev": 2.309, "largest_force_left_ev_angstrom": 0.05, "structure_from_learned_potential": {"lattice_angstrom": [[9.567, 5.524, 0.0], [-9.567, 5.524, 0.0], [0.0, 0.0, 46.736]], "sites_fractional": [["Ga", 0.0067, 0.5099, 0.6009], ["Ga", 0.1706, 0.8402, 0.6011], ["Ga", 0.0007, 0.0048, 0.6004], ["Ga", 0.1674, 0.3348, 0.5998], ["Ga", 0.3378, 0.6683, 0.6006], ["Ga", 0.3306, 0.1701, 0.5996], ["Ga", 0.5028, 0.5022, 0.6007], ["Ga", 0.668, 0.8367, 0.6021], ["Ga", 0.5043, 0.0014, 0.5997], ["Ga", 0.6765, 0.3437, 0.5982], ["Ga", 0.834, 0.6738, 0.5999], ["Ga", 0.8381, 0.1728, 0.601], ["N", 0.1734, 0.6742, 0.5872], ["N", 0.3374, 0.0049, 0.5871], ["N", 0.1659, 0.169, 0.5856], ["N", 0.3358, 0.5014, 0.5867], ["N", 0.5022, 0.8344, 0.5867], ["N", 0.5025, 0.3353, 0.5868], ["N", 0.6663, 0.6705, 0.5866], ["N", 0.8328, 0.003, 0.587], ["N", 0.67, 0.1711, 0.5868], ["N", 0.8419, 0.5106, 0.5859], ["N", 0.0035, 0.8387, 0.5868], ["N", 0.0027, 0.3407, 0.5868], ["Ga", 0.1676, 0.6677, 0.5452], ["Ga", 0.3337, 0.0003, 0.545], ["Ga", 0.1662, 0.1667, 0.5443], ["Ga", 0.3337, 0.5002, 0.5449], ["Ga", 0.5006, 0.833, 0.5449], ["Ga", 0.5001, 0.3337, 0.5448], ["Ga", 0.6664, 0.6674, 0.545], ["Ga", 0.8329, 0.0, 0.5452], ["Ga", 0.6674, 0.1669, 0.5448], ["Ga", 0.8352, 0.502, 0.5444], ["Ga", 0.0007, 0.8341, 0.545], ["Ga", 0.0001, 0.3343, 0.545], ["N", 0.0, 0.5, 0.5311], ["N", 0.1667, 0.8333, 0.5311], ["N", 0.0, 0.0, 0.5311], ["N", 0.1667, 0.3333, 0.5311], ["N", 0.3333, 0.6667, 0.5311], ["N", 0.3333, 0.1667, 0.5311], ["N", 0.5, 0.5, 0.5311], ["N", 0.6667, 0.8333, 0.5311], ["N", 0.5, 0.0, 0.5311], ["N", 0.6667, 0.3333, 0.5311], ["N", 0.8333, 0.6667, 0.5311], ["N", 0.8333, 0.1667, 0.5311], ["Ga", 0.0, 0.5, 0.4892], ["Ga", 0.1667, 0.8333, 0.4892], ["Ga", 0.0, 0.0, 0.4892], ["Ga", 0.1667, 0.3333, 0.4892], ["Ga", 0.3333, 0.6667, 0.4892], ["Ga", 0.3333, 0.1667, 0.4892], ["Ga", 0.5, 0.5, 0.4892], ["Ga", 0.6667, 0.8333, 0.4892], ["Ga", 0.5, 0.0, 0.4892], ["Ga", 0.6667, 0.3333, 0.4892], ["Ga", 0.8333, 0.6667, 0.4892], ["Ga", 0.8333, 0.1667, 0.4892], ["N", 0.1667, 0.6667, 0.4755], ["N", 0.3333, 1.0, 0.4755], ["N", 0.1667, 0.1667, 0.4755], ["N", 0.3333, 0.5, 0.4755], ["N", 0.5, 0.8333, 0.4755], ["N", 0.5, 0.3333, 0.4755], ["N", 0.6667, 0.6667, 0.4755], ["N", 0.8333, 1.0, 0.4755], ["N", 0.6667, 0.1667, 0.4755], ["N", 0.8333, 0.5, 0.4755], ["N", 0.0, 0.8333, 0.4755], ["N", 1.0, 0.3333, 0.4755], ["Ga", 0.1667, 0.6667, 0.4336], ["Ga", 0.3333, 1.0, 0.4336], ["Ga", 0.1667, 0.1667, 0.4336], ["Ga", 0.3333, 0.5, 0.4336], ["Ga", 0.5, 0.8333, 0.4336], ["Ga", 0.5, 0.3333, 0.4336], ["Ga", 0.6667, 0.6667, 0.4336], ["Ga", 0.8333, 1.0, 0.4336], ["Ga", 0.6667, 0.1667, 0.4336], ["Ga", 0.8333, 0.5, 0.4336], ["Ga", 0.0, 0.8333, 0.4336], ["Ga", 1.0, 0.3333, 0.4336], ["N", 0.0, 0.5, 0.4199], ["N", 0.1667, 0.8333, 0.4199], ["N", 0.0, 0.0, 0.4199], ["N", 0.1667, 0.3333, 0.4199], ["N", 0.3333, 0.6667, 0.4199], ["N", 0.3333, 0.1667, 0.4199], ["N", 0.5, 0.5, 0.4199], ["N", 0.6667, 0.8333, 0.4199], ["N", 0.5, 0.0, 0.4199], ["N", 0.6667, 0.3333, 0.4199], ["N", 0.8333, 0.6667, 0.4199], ["N", 0.8333, 0.1667, 0.4199], ["Ga", 0.0, 0.5, 0.3781], ["Ga", 0.1667, 0.8333, 0.3781], ["Ga", 0.0, 0.0, 0.3781], ["Ga", 0.1667, 0.3333, 0.3781], ["Ga", 0.3333, 0.6667, 0.3781], ["Ga", 0.3333, 0.1667, 0.3781], ["Ga", 0.5, 0.5, 0.3781], ["Ga", 0.6667, 0.8333, 0.3781], ["Ga", 0.5, 0.0, 0.3781], ["Ga", 0.6667, 0.3333, 0.3781], ["Ga", 0.8333, 0.6667, 0.3781], ["Ga", 0.8333, 0.1667, 0.3781], ["N", 0.1667, 0.6667, 0.3644], ["N", 0.3333, 1.0, 0.3644], ["N", 0.1667, 0.1667, 0.3644], ["N", 0.3333, 0.5, 0.3644], ["N", 0.5, 0.8333, 0.3644], ["N", 0.5, 0.3333, 0.3644], ["N", 0.6667, 0.6667, 0.3644], ["N", 0.8333, 1.0, 0.3644], ["N", 0.6667, 0.1667, 0.3644], ["N", 0.8333, 0.5, 0.3644], ["N", 0.0, 0.8333, 0.3644], ["N", 1.0, 0.3333, 0.3644], ["H", 0.3333, 1.0, 0.3425], ["H", 0.1667, 0.1667, 0.3425], ["H", 0.3333, 0.5, 0.3425], ["H", 0.5, 0.8333, 0.3425], ["H", 0.6667, 0.6667, 0.3425], ["H", 0.6667, 0.1667, 0.3425], ["H", 0.8333, 0.5, 0.3425], ["H", 0.0, 0.8333, 0.3425], ["H", 1.0, 0.3333, 0.3425], ["Ga", 0.9965, 0.4968, 0.0002], ["Ga", 0.1654, 0.8269, 0.0015], ["Ga", 0.9983, 0.9994, 0.0006], ["Ga", 0.1645, 0.3257, 0.0007], ["Ga", 0.3282, 0.6608, 0.9996], ["Ga", 0.3293, 0.1566, 0.0015], ["Ga", 0.4928, 0.4952, 0.0013], ["Ga", 0.6655, 0.8303, 0.0005], ["Ga", 0.4982, 0.9965, 0.9994], ["Ga", 0.661, 0.3305, 0.9985], ["Ga", 0.8303, 0.6638, 0.0012], ["Ga", 0.8281, 0.1625, 0.9993], ["N", 0.1637, 0.6602, 0.0144], ["N", 0.332, 0.9931, 0.0147], ["N", 0.1655, 0.1624, 0.0147], ["N", 0.3276, 0.4957, 0.0141], ["N", 0.496, 0.8281, 0.0132], ["N", 0.4954, 0.3287, 0.0137], ["N", 0.662, 0.6615, 0.0142], ["N", 0.8309, 0.9983, 0.014], ["N", 0.6636, 0.1658, 0.013], ["N", 0.8289, 0.495, 0.0135], ["N", 0.9984, 0.8312, 0.0138], ["N", 0.9972, 0.3288, 0.0129], ["Ga", 0.1666, 0.6657, 0.0559], ["Ga", 0.3337, 0.9991, 0.056], ["Ga", 0.1666, 0.1663, 0.0561], ["Ga", 0.3326, 0.4998, 0.0558], ["Ga", 0.4994, 0.8328, 0.0552], ["Ga", 0.5, 0.3328, 0.0555], ["Ga", 0.6662, 0.6663, 0.0558], ["Ga", 0.8332, 0.0001, 0.0556], ["Ga", 0.6664, 0.1668, 0.055], ["Ga", 0.8326, 0.4989, 0.0554], ["Ga", 0.0, 0.8334, 0.0557], ["Ga", 0.9996, 0.3327, 0.0552], ["N", 0.0, 0.5, 0.0693], ["N", 0.1667, 0.8333, 0.0693], ["N", 0.0, 0.0, 0.0693], ["N", 0.1667, 0.3333, 0.0693], ["N", 0.3333, 0.6667, 0.0693], ["N", 0.3333, 0.1667, 0.0693], ["N", 0.5, 0.5, 0.0693], ["N", 0.6667, 0.8333, 0.0693], ["N", 0.5, 0.0, 0.0693], ["N", 0.6667, 0.3333, 0.0693], ["N", 0.8333, 0.6667, 0.0693], ["N", 0.8333, 0.1667, 0.0693], ["Ga", 0.0, 0.5, 0.1111], ["Ga", 0.1667, 0.8333, 0.1111], ["Ga", 0.0, 0.0, 0.1111], ["Ga", 0.1667, 0.3333, 0.1111], ["Ga", 0.3333, 0.6667, 0.1111], ["Ga", 0.3333, 0.1667, 0.1111], ["Ga", 0.5, 0.5, 0.1111], ["Ga", 0.6667, 0.8333, 0.1111], ["Ga", 0.5, 0.0, 0.1111], ["Ga", 0.6667, 0.3333, 0.1111], ["Ga", 0.8333, 0.6667, 0.1111], ["Ga", 0.8333, 0.1667, 0.1111], ["N", 0.1667, 0.6667, 0.1248], ["N", 0.3333, 1.0, 0.1248], ["N", 0.1667, 0.1667, 0.1248], ["N", 0.3333, 0.5, 0.1248], ["N", 0.5, 0.8333, 0.1248], ["N", 0.5, 0.3333, 0.1248], ["N", 0.6667, 0.6667, 0.1248], ["N", 0.8333, 1.0, 0.1248], ["N", 0.6667, 0.1667, 0.1248], ["N", 0.8333, 0.5, 0.1248], ["N", 0.0, 0.8333, 0.1248], ["N", 1.0, 0.3333, 0.1248], ["Ga", 0.1667, 0.6667, 0.1667], ["Ga", 0.3333, 1.0, 0.1667], ["Ga", 0.1667, 0.1667, 0.1667], ["Ga", 0.3333, 0.5, 0.1667], ["Ga", 0.5, 0.8333, 0.1667], ["Ga", 0.5, 0.3333, 0.1667], ["Ga", 0.6667, 0.6667, 0.1667], ["Ga", 0.8333, 1.0, 0.1667], ["Ga", 0.6667, 0.1667, 0.1667], ["Ga", 0.8333, 0.5, 0.1667], ["Ga", 0.0, 0.8333, 0.1667], ["Ga", 1.0, 0.3333, 0.1667], ["N", 0.0, 0.5, 0.1804], ["N", 0.1667, 0.8333, 0.1804], ["N", 0.0, 0.0, 0.1804], ["N", 0.1667, 0.3333, 0.1804], ["N", 0.3333, 0.6667, 0.1804], ["N", 0.3333, 0.1667, 0.1804], ["N", 0.5, 0.5, 0.1804], ["N", 0.6667, 0.8333, 0.1804], ["N", 0.5, 0.0, 0.1804], ["N", 0.6667, 0.3333, 0.1804], ["N", 0.8333, 0.6667, 0.1804], ["N", 0.8333, 0.1667, 0.1804], ["Ga", 0.0, 0.5, 0.2223], ["Ga", 0.1667, 0.8333, 0.2223], ["Ga", 0.0, 0.0, 0.2223], ["Ga", 0.1667, 0.3333, 0.2223], ["Ga", 0.3333, 0.6667, 0.2223], ["Ga", 0.3333, 0.1667, 0.2223], ["Ga", 0.5, 0.5, 0.2223], ["Ga", 0.6667, 0.8333, 0.2223], ["Ga", 0.5, 0.0, 0.2223], ["Ga", 0.6667, 0.3333, 0.2223], ["Ga", 0.8333, 0.6667, 0.2223], ["Ga", 0.8333, 0.1667, 0.2223], ["N", 0.1667, 0.6667, 0.236], ["N", 0.3333, 1.0, 0.236], ["N", 0.1667, 0.1667, 0.236], ["N", 0.3333, 0.5, 0.236], ["N", 0.5, 0.8333, 0.236], ["N", 0.5, 0.3333, 0.236], ["N", 0.6667, 0.6667, 0.236], ["N", 0.8333, 1.0, 0.236], ["N", 0.6667, 0.1667, 0.236], ["N", 0.8333, 0.5, 0.236], ["N", 0.0, 0.8333, 0.236], ["N", 1.0, 0.3333, 0.236], ["H", 0.3333, 1.0, 0.2578], ["H", 0.1667, 0.1667, 0.2578], ["H", 0.3333, 0.5, 0.2578], ["H", 0.5, 0.8333, 0.2578], ["H", 0.6667, 0.6667, 0.2578], ["H", 0.6667, 0.1667, 0.2578], ["H", 0.8333, 0.5, 0.2578], ["H", 0.0, 0.8333, 0.2578], ["H", 1.0, 0.3333, 0.2578], ["O", 0.1853, 0.2017, 0.6901], ["O", 0.6704, 0.827, 0.9614], ["Mg", 0.7982, 0.6225, 0.8866], ["Mg", 0.632, 0.2498, 0.8737], ["Mg", 0.5215, 0.5082, 0.7142], ["Mg", 0.0603, 0.8357, 0.8258], ["Mg", 0.3158, 0.1918, 0.7181], ["O", 0.8477, 0.1849, 0.6404], ["Mg", 0.6602, 0.787, 0.8907], ["O", 0.4377, 0.5047, 0.8212], ["Mg", 0.1314, 0.8806, 0.7176], ["Mg", 0.8094, 0.1838, 0.8259], ["Mg", 0.6606, 0.9858, 0.9375], ["O", 0.9039, 0.4339, 0.7409], ["O", 0.7047, 0.3711, 0.6374], ["O", 0.2523, 0.4548, 0.871], ["O", 0.8038, 0.7752, 0.8636], ["O", 0.5447, 0.9143, 0.6965], ["O", 0.2452, 0.9011, 0.8061], ["Mg", 0.8316, 0.6859, 0.7099], ["La", 0.9769, 0.0133, 0.8723], ["O", 0.2946, 0.9195, 0.9084], ["Mg", 0.2924, 0.7378, 0.7486], ["O", 0.6894, 0.5204, 0.7396], ["Mg", 0.3304, 0.3437, 0.6607], ["O", 0.6425, 0.2049, 0.7403], ["O", 0.7151, 0.2261, 0.6871], ["Mg", 0.1796, 0.6906, 0.8125], ["O", 0.4, 0.2471, 0.9103], ["O", 0.5073, 0.4962, 0.6405], ["Mg", 0.5041, 0.6715, 0.9429], ["O", 0.4989, 0.9956, 0.96], ["Mg", 0.5107, 0.6554, 0.6611], ["Mg", 0.9838, 0.1611, 0.9411], ["O", 0.508, 0.813, 0.9151], ["O", 0.8262, 0.6623, 0.9615], ["O", 0.1568, 0.4536, 0.8166], ["O", 0.8324, 0.3323, 0.7982], ["O", 1.0, 0.843, 0.9185], ["O", 0.4766, 0.4899, 0.961], ["O", 0.1814, 0.7237, 0.7126], ["O", 0.0006, 0.8425, 0.6851], ["O", 0.9632, 0.5931, 0.9017], ["O", 0.9835, 0.6248, 0.8268], ["Mg", 0.5671, 0.9103, 0.7727], ["Mg", 0.1503, 0.4711, 0.9448], ["O", 0.8165, 0.9727, 0.9118], ["Mg", 0.65, 0.5145, 0.9456], ["La", 0.3333, 0.8207, 0.6709], ["O", 0.4605, 0.1049, 0.8576], ["O", 0.32, 0.1365, 0.9621], ["La", 0.974, 0.9877, 0.7642], ["Mg", 0.6888, 0.0185, 0.6612], ["Mg", 0.8436, 0.8428, 0.9409], ["Mg", 0.6814, 0.514, 0.659], ["Mg", 0.3417, 0.8304, 0.942], ["O", 0.1412, 0.6144, 0.7738], ["La", 0.4375, 0.4066, 0.8729], ["Mg", 0.3531, 0.601, 0.8427], ["O", 0.2562, 0.7068, 0.8523], ["Mg", 0.8421, 0.8563, 0.6613], ["O", 0.8269, 0.6841, 0.6393], ["La", 0.053, 0.4777, 0.8673], ["O", 0.3416, 0.035, 0.6972], ["Mg", 0.6846, 0.8706, 0.7119], ["O", 0.6454, 0.6242, 0.9126], ["O", 0.1212, 0.9207, 0.8626], ["Mg", 0.5031, 0.0398, 0.7202], ["Mg", 0.1862, 0.3587, 0.7117], ["Mg", 0.9915, 0.6723, 0.9432], ["Mg", 0.4372, 0.0573, 0.8184], ["O", 0.3934, 0.3705, 0.7443], ["O", 0.5422, 0.7487, 0.856], ["La", 0.8255, 0.3324, 0.9272], ["O", 0.0239, 0.5301, 0.6414], ["O", 0.3201, 0.6481, 0.9587], ["Mg", 0.1053, 0.7955, 0.8917], ["Mg", 0.0178, 0.5363, 0.7089], ["O", 0.1665, 0.3308, 0.6392], ["La", 0.848, 0.1994, 0.7232], ["O", 0.6647, 0.8369, 0.6421], ["O", 0.1683, 0.315, 0.9604], ["O", 0.6455, 0.3377, 0.9582], ["O", 0.6142, 0.0427, 0.8073], ["O", 0.4164, 0.9349, 0.7544], ["Mg", 0.6508, 0.2032, 0.781], ["Mg", 0.2979, 0.0819, 0.8787], ["Mg", 0.7919, 0.4482, 0.8298], ["O", 0.0004, 0.5047, 0.9603], ["Mg", 0.8581, 0.3574, 0.6589], ["Mg", 0.3172, 0.0212, 0.7712], ["O", 0.3416, 0.6558, 0.6409], ["Mg", 0.1528, 0.0121, 0.6614], ["O", 0.6239, 0.1436, 0.9092], ["O", 0.9606, 0.1503, 0.8368], ["O", 0.5141, 0.9947, 0.6396], ["O", 0.4722, 0.1973, 0.7886], ["O", 0.0855, 0.3119, 0.7513], ["O", 0.8216, 0.1581, 0.9594], ["Mg", 0.333, 0.3042, 0.9455], ["La", 0.3128, 0.4784, 0.778], ["Mg", 0.7088, 0.3786, 0.7154], ["O", 0.8161, 0.3096, 0.8575], ["O", 0.8568, 0.5397, 0.6881], ["O", 0.6952, 0.5098, 0.8008], ["O", 0.5359, 0.366, 0.6906], ["O", 0.9167, 0.8421, 0.8016], ["O", 0.4458, 0.7062, 0.7683], ["La", 0.6785, 0.6967, 0.8212], ["O", 0.3151, 0.1718, 0.6393], ["La", 0.896, 0.6059, 0.7718], ["O", 0.8396, 0.0229, 0.6886], ["Mg", 0.1582, 0.2992, 0.839], ["Mg", 0.0057, 0.1702, 0.6615], ["La", 0.452, 0.8947, 0.8746], ["Mg", 0.9877, 0.6894, 0.6577], ["Mg", 0.4832, 0.1494, 0.9373], ["O", 0.6678, 0.6961, 0.6941], ["Mg", 0.1717, 0.4884, 0.6572], ["O", 0.9988, 0.0116, 0.6397], ["O", 0.1681, 0.8153, 0.962], ["Mg", 0.0105, 0.4096, 0.7766], ["O", 0.234, 0.2018, 0.8605], ["O", 0.0051, 0.0095, 0.961], ["Mg", 0.5508, 0.387, 0.7703], ["O", 0.0379, 0.3829, 0.69], ["O", 0.9503, 0.792, 0.742], ["O", 0.1941, 0.0416, 0.7458], ["La", 0.514, 0.1888, 0.66], ["O", 0.746, 0.9623, 0.7508], ["O", 0.1707, 0.8483, 0.6412], ["O", 0.6728, 0.4469, 0.8655], ["O", 0.354, 0.5085, 0.69], ["Mg", 0.1539, 0.9702, 0.9447], ["O", 0.0253, 0.3346, 0.9147]]}, "structure_after_r2scan": {"lattice_angstrom": [[9.567, 5.524, 0.0], [-9.567, 5.524, 0.0], [0.0, 0.0, 46.736]], "sites_fractional": [["Ga", 0.0074, 0.5099, 0.6012], ["Ga", 0.1703, 0.84, 0.6009], ["Ga", 0.001, 0.0049, 0.6004], ["Ga", 0.1676, 0.335, 0.6], ["Ga", 0.3375, 0.6684, 0.6006], ["Ga", 0.3306, 0.1701, 0.5998], ["Ga", 0.5024, 0.5016, 0.6007], ["Ga", 0.6677, 0.8359, 0.6017], ["Ga", 0.5037, 0.001, 0.5996], ["Ga", 0.6755, 0.3431, 0.5983], ["Ga", 0.8339, 0.6736, 0.5995], ["Ga", 0.8381, 0.1726, 0.6008], ["N", 0.1733, 0.6741, 0.5872], ["N", 0.3371, 0.005, 0.587], ["N", 0.1662, 0.1694, 0.5857], ["N", 0.3359, 0.5016, 0.5868], ["N", 0.5021, 0.8344, 0.5866], ["N", 0.5022, 0.3353, 0.5867], ["N", 0.6659, 0.6697, 0.5864], ["N", 0.8331, 0.003, 0.587], ["N", 0.6699, 0.171, 0.5867], ["N", 0.842, 0.5101, 0.586], ["N", 0.0036, 0.8389, 0.5867], ["N", 0.0031, 0.3409, 0.5869], ["Ga", 0.1676, 0.6676, 0.5452], ["Ga", 0.3337, 0.0005, 0.5451], ["Ga", 0.1662, 0.1669, 0.5445], ["Ga", 0.3337, 0.5002, 0.545], ["Ga", 0.5005, 0.833, 0.5449], ["Ga", 0.4999, 0.3336, 0.5449], ["Ga", 0.6663, 0.6672, 0.5449], ["Ga", 0.833, 0.0001, 0.5453], ["Ga", 0.6673, 0.167, 0.5449], ["Ga", 0.8354, 0.5019, 0.5446], ["Ga", 0.0007, 0.8343, 0.545], ["Ga", 0.0003, 0.3344, 0.5451], ["N", 0.0, 0.5, 0.5311], ["N", 0.1667, 0.8333, 0.5311], ["N", 0.0, 0.0, 0.5311], ["N", 0.1667, 0.3333, 0.5311], ["N", 0.3333, 0.6667, 0.5311], ["N", 0.3333, 0.1667, 0.5311], ["N", 0.5, 0.5, 0.5311], ["N", 0.6667, 0.8333, 0.5311], ["N", 0.5, 0.0, 0.5311], ["N", 0.6667, 0.3333, 0.5311], ["N", 0.8333, 0.6667, 0.5311], ["N", 0.8333, 0.1667, 0.5311], ["Ga", 0.0, 0.5, 0.4892], ["Ga", 0.1667, 0.8333, 0.4892], ["Ga", 0.0, 0.0, 0.4892], ["Ga", 0.1667, 0.3333, 0.4892], ["Ga", 0.3333, 0.6667, 0.4892], ["Ga", 0.3333, 0.1667, 0.4892], ["Ga", 0.5, 0.5, 0.4892], ["Ga", 0.6667, 0.8333, 0.4892], ["Ga", 0.5, 0.0, 0.4892], ["Ga", 0.6667, 0.3333, 0.4892], ["Ga", 0.8333, 0.6667, 0.4892], ["Ga", 0.8333, 0.1667, 0.4892], ["N", 0.1667, 0.6667, 0.4755], ["N", 0.3333, 1.0, 0.4755], ["N", 0.1667, 0.1667, 0.4755], ["N", 0.3333, 0.5, 0.4755], ["N", 0.5, 0.8333, 0.4755], ["N", 0.5, 0.3333, 0.4755], ["N", 0.6667, 0.6667, 0.4755], ["N", 0.8333, 1.0, 0.4755], ["N", 0.6667, 0.1667, 0.4755], ["N", 0.8333, 0.5, 0.4755], ["N", 0.0, 0.8333, 0.4755], ["N", 1.0, 0.3333, 0.4755], ["Ga", 0.1667, 0.6667, 0.4336], ["Ga", 0.3333, 1.0, 0.4336], ["Ga", 0.1667, 0.1667, 0.4336], ["Ga", 0.3333, 0.5, 0.4336], ["Ga", 0.5, 0.8333, 0.4336], ["Ga", 0.5, 0.3333, 0.4336], ["Ga", 0.6667, 0.6667, 0.4336], ["Ga", 0.8333, 1.0, 0.4336], ["Ga", 0.6667, 0.1667, 0.4336], ["Ga", 0.8333, 0.5, 0.4336], ["Ga", 0.0, 0.8333, 0.4336], ["Ga", 1.0, 0.3333, 0.4336], ["N", 0.0, 0.5, 0.4199], ["N", 0.1667, 0.8333, 0.4199], ["N", 0.0, 0.0, 0.4199], ["N", 0.1667, 0.3333, 0.4199], ["N", 0.3333, 0.6667, 0.4199], ["N", 0.3333, 0.1667, 0.4199], ["N", 0.5, 0.5, 0.4199], ["N", 0.6667, 0.8333, 0.4199], ["N", 0.5, 0.0, 0.4199], ["N", 0.6667, 0.3333, 0.4199], ["N", 0.8333, 0.6667, 0.4199], ["N", 0.8333, 0.1667, 0.4199], ["Ga", 0.0, 0.5, 0.3781], ["Ga", 0.1667, 0.8333, 0.3781], ["Ga", 0.0, 0.0, 0.3781], ["Ga", 0.1667, 0.3333, 0.3781], ["Ga", 0.3333, 0.6667, 0.3781], ["Ga", 0.3333, 0.1667, 0.3781], ["Ga", 0.5, 0.5, 0.3781], ["Ga", 0.6667, 0.8333, 0.3781], ["Ga", 0.5, 0.0, 0.3781], ["Ga", 0.6667, 0.3333, 0.3781], ["Ga", 0.8333, 0.6667, 0.3781], ["Ga", 0.8333, 0.1667, 0.3781], ["N", 0.1667, 0.6667, 0.3644], ["N", 0.3333, 1.0, 0.3644], ["N", 0.1667, 0.1667, 0.3644], ["N", 0.3333, 0.5, 0.3644], ["N", 0.5, 0.8333, 0.3644], ["N", 0.5, 0.3333, 0.3644], ["N", 0.6667, 0.6667, 0.3644], ["N", 0.8333, 1.0, 0.3644], ["N", 0.6667, 0.1667, 0.3644], ["N", 0.8333, 0.5, 0.3644], ["N", 0.0, 0.8333, 0.3644], ["N", 1.0, 0.3333, 0.3644], ["H", 0.3333, 1.0, 0.3425], ["H", 0.1667, 0.1667, 0.3425], ["H", 0.3333, 0.5, 0.3425], ["H", 0.5, 0.8333, 0.3425], ["H", 0.6667, 0.6667, 0.3425], ["H", 0.6667, 0.1667, 0.3425], ["H", 0.8333, 0.5, 0.3425], ["H", 0.0, 0.8333, 0.3425], ["H", 1.0, 0.3333, 0.3425], ["Ga", 0.9982, 0.4971, 0.9998], ["Ga", 0.1654, 0.8268, 0.0008], ["Ga", 0.9994, 0.9987, 0.9996], ["Ga", 0.1645, 0.3262, 0.0001], ["Ga", 0.3284, 0.6608, 0.9992], ["Ga", 0.3284, 0.156, 0.0008], ["Ga", 0.4934, 0.496, 0.0012], ["Ga", 0.6666, 0.8305, 0.0007], ["Ga", 0.4989, 0.9973, 0.9998], ["Ga", 0.6614, 0.3309, 0.999], ["Ga", 0.8308, 0.6631, 0.0006], ["Ga", 0.8288, 0.1626, 0.9999], ["N", 0.1646, 0.6609, 0.0142], ["N", 0.3316, 0.9932, 0.0144], ["N", 0.1652, 0.1624, 0.0143], ["N", 0.3277, 0.4959, 0.0139], ["N", 0.4967, 0.8282, 0.0132], ["N", 0.4946, 0.3284, 0.0135], ["N", 0.6632, 0.6614, 0.0141], ["N", 0.8328, 0.9984, 0.0139], ["N", 0.6642, 0.1661, 0.0134], ["N", 0.8304, 0.4954, 0.0134], ["N", 0.9987, 0.8309, 0.0134], ["N", 0.9982, 0.3293, 0.013], ["Ga", 0.1667, 0.6659, 0.0556], ["Ga", 0.3334, 0.9991, 0.0558], ["Ga", 0.1664, 0.1662, 0.0557], ["Ga", 0.3323, 0.4998, 0.0556], ["Ga", 0.4992, 0.8326, 0.0551], ["Ga", 0.4996, 0.3326, 0.0554], ["Ga", 0.6664, 0.6662, 0.0557], ["Ga", 0.8336, 0.0001, 0.0555], ["Ga", 0.6664, 0.1669, 0.0552], ["Ga", 0.8329, 0.4992, 0.0553], ["Ga", 1.0, 0.8334, 0.0553], ["Ga", 0.9999, 0.3329, 0.0551], ["N", 0.0, 0.5, 0.0693], ["N", 0.1667, 0.8333, 0.0693], ["N", 0.0, 0.0, 0.0693], ["N", 0.1667, 0.3333, 0.0693], ["N", 0.3333, 0.6667, 0.0693], ["N", 0.3333, 0.1667, 0.0693], ["N", 0.5, 0.5, 0.0693], ["N", 0.6667, 0.8333, 0.0693], ["N", 0.5, 0.0, 0.0693], ["N", 0.6667, 0.3333, 0.0693], ["N", 0.8333, 0.6667, 0.0693], ["N", 0.8333, 0.1667, 0.0693], ["Ga", 0.0, 0.5, 0.1111], ["Ga", 0.1667, 0.8333, 0.1111], ["Ga", 0.0, 0.0, 0.1111], ["Ga", 0.1667, 0.3333, 0.1111], ["Ga", 0.3333, 0.6667, 0.1111], ["Ga", 0.3333, 0.1667, 0.1111], ["Ga", 0.5, 0.5, 0.1111], ["Ga", 0.6667, 0.8333, 0.1111], ["Ga", 0.5, 0.0, 0.1111], ["Ga", 0.6667, 0.3333, 0.1111], ["Ga", 0.8333, 0.6667, 0.1111], ["Ga", 0.8333, 0.1667, 0.1111], ["N", 0.1667, 0.6667, 0.1248], ["N", 0.3333, 1.0, 0.1248], ["N", 0.1667, 0.1667, 0.1248], ["N", 0.3333, 0.5, 0.1248], ["N", 0.5, 0.8333, 0.1248], ["N", 0.5, 0.3333, 0.1248], ["N", 0.6667, 0.6667, 0.1248], ["N", 0.8333, 1.0, 0.1248], ["N", 0.6667, 0.1667, 0.1248], ["N", 0.8333, 0.5, 0.1248], ["N", 0.0, 0.8333, 0.1248], ["N", 1.0, 0.3333, 0.1248], ["Ga", 0.1667, 0.6667, 0.1667], ["Ga", 0.3333, 1.0, 0.1667], ["Ga", 0.1667, 0.1667, 0.1667], ["Ga", 0.3333, 0.5, 0.1667], ["Ga", 0.5, 0.8333, 0.1667], ["Ga", 0.5, 0.3333, 0.1667], ["Ga", 0.6667, 0.6667, 0.1667], ["Ga", 0.8333, 1.0, 0.1667], ["Ga", 0.6667, 0.1667, 0.1667], ["Ga", 0.8333, 0.5, 0.1667], ["Ga", 0.0, 0.8333, 0.1667], ["Ga", 1.0, 0.3333, 0.1667], ["N", 0.0, 0.5, 0.1804], ["N", 0.1667, 0.8333, 0.1804], ["N", 0.0, 0.0, 0.1804], ["N", 0.1667, 0.3333, 0.1804], ["N", 0.3333, 0.6667, 0.1804], ["N", 0.3333, 0.1667, 0.1804], ["N", 0.5, 0.5, 0.1804], ["N", 0.6667, 0.8333, 0.1804], ["N", 0.5, 0.0, 0.1804], ["N", 0.6667, 0.3333, 0.1804], ["N", 0.8333, 0.6667, 0.1804], ["N", 0.8333, 0.1667, 0.1804], ["Ga", 0.0, 0.5, 0.2223], ["Ga", 0.1667, 0.8333, 0.2223], ["Ga", 0.0, 0.0, 0.2223], ["Ga", 0.1667, 0.3333, 0.2223], ["Ga", 0.3333, 0.6667, 0.2223], ["Ga", 0.3333, 0.1667, 0.2223], ["Ga", 0.5, 0.5, 0.2223], ["Ga", 0.6667, 0.8333, 0.2223], ["Ga", 0.5, 0.0, 0.2223], ["Ga", 0.6667, 0.3333, 0.2223], ["Ga", 0.8333, 0.6667, 0.2223], ["Ga", 0.8333, 0.1667, 0.2223], ["N", 0.1667, 0.6667, 0.236], ["N", 0.3333, 1.0, 0.236], ["N", 0.1667, 0.1667, 0.236], ["N", 0.3333, 0.5, 0.236], ["N", 0.5, 0.8333, 0.236], ["N", 0.5, 0.3333, 0.236], ["N", 0.6667, 0.6667, 0.236], ["N", 0.8333, 1.0, 0.236], ["N", 0.6667, 0.1667, 0.236], ["N", 0.8333, 0.5, 0.236], ["N", 0.0, 0.8333, 0.236], ["N", 1.0, 0.3333, 0.236], ["H", 0.3333, 1.0, 0.2578], ["H", 0.1667, 0.1667, 0.2578], ["H", 0.3333, 0.5, 0.2578], ["H", 0.5, 0.8333, 0.2578], ["H", 0.6667, 0.6667, 0.2578], ["H", 0.6667, 0.1667, 0.2578], ["H", 0.8333, 0.5, 0.2578], ["H", 0.0, 0.8333, 0.2578], ["H", 1.0, 0.3333, 0.2578], ["O", 0.1812, 0.2014, 0.6903], ["O", 0.6726, 0.8282, 0.9616], ["Mg", 0.8159, 0.6495, 0.8885], ["Mg", 0.6251, 0.271, 0.8753], ["Mg", 0.5127, 0.5077, 0.7149], ["Mg", 0.0587, 0.8473, 0.8254], ["Mg", 0.316, 0.1942, 0.7177], ["O", 0.8463, 0.1839, 0.6402], ["Mg", 0.6636, 0.8038, 0.8914], ["O", 0.4023, 0.4853, 0.8283], ["Mg", 0.1269, 0.88, 0.7178], ["Mg", 0.8122, 0.2019, 0.8264], ["Mg", 0.6628, 0.9854, 0.9395], ["O", 0.893, 0.4368, 0.7397], ["O", 0.7006, 0.37, 0.6374], ["O", 0.2704, 0.4915, 0.8822], ["O", 0.8023, 0.7907, 0.8642], ["O", 0.5427, 0.9156, 0.6961], ["O", 0.2422, 0.899, 0.8064], ["Mg", 0.8265, 0.6844, 0.71], ["La", 0.9811, 0.0345, 0.8713], ["O", 0.2981, 0.9485, 0.9106], ["Mg", 0.2847, 0.7332, 0.7499], ["O", 0.6782, 0.5163, 0.7397], ["Mg", 0.3301, 0.3425, 0.6615], ["O", 0.6387, 0.1965, 0.7401], ["O", 0.7166, 0.2331, 0.6869], ["Mg", 0.1655, 0.6814, 0.8154], ["O", 0.4334, 0.2748, 0.912], ["O", 0.5067, 0.4956, 0.6406], ["Mg", 0.5062, 0.6751, 0.9425], ["O", 0.5009, 0.9983, 0.9604], ["Mg", 0.5084, 0.6543, 0.6609], ["Mg", 0.9799, 0.1558, 0.9406], ["O", 0.5104, 0.8245, 0.9161], ["O", 0.8257, 0.6588, 0.9609], ["O", 0.1742, 0.505, 0.8266], ["O", 0.8281, 0.3444, 0.7977], ["O", 0.9934, 0.8284, 0.9159], ["O", 0.4774, 0.4925, 0.961], ["O", 0.1764, 0.72, 0.7132], ["O", 0.9976, 0.841, 0.685], ["O", 0.9575, 0.5833, 0.9021], ["O", 0.9716, 0.6375, 0.8255], ["Mg", 0.5644, 0.9117, 0.7738], ["Mg", 0.154, 0.4699, 0.9424], ["O", 0.8213, 0.981, 0.9124], ["Mg", 0.6473, 0.512, 0.945], ["La", 0.3284, 0.8189, 0.671], ["O", 0.4593, 0.1235, 0.8573], ["O", 0.3165, 0.1349, 0.9613], ["La", 0.9698, 0.9938, 0.7633], ["Mg", 0.6863, 0.0141, 0.6602], ["Mg", 0.843, 0.8391, 0.9401], ["Mg", 0.6821, 0.5163, 0.6589], ["Mg", 0.3446, 0.8333, 0.9424], ["O", 0.1401, 0.6, 0.7752], ["La", 0.4497, 0.4377, 0.8787], ["Mg", 0.3466, 0.6255, 0.8508], ["O", 0.2411, 0.734, 0.8622], ["Mg", 0.842, 0.8571, 0.6611], ["O", 0.8265, 0.685, 0.6388], ["La", 0.0426, 0.4696, 0.8708], ["O", 0.334, 0.0286, 0.6969], ["Mg", 0.6792, 0.8671, 0.7116], ["O", 0.6464, 0.6386, 0.9138], ["O", 0.1228, 0.9392, 0.8618], ["Mg", 0.494, 0.032, 0.721], ["Mg", 0.1875, 0.3587, 0.714], ["Mg", 0.9927, 0.67, 0.9422], ["Mg", 0.4345, 0.0628, 0.8186], ["O", 0.3764, 0.3797, 0.7453], ["O", 0.5425, 0.7696, 0.8564], ["La", 0.821, 0.3291, 0.9289], ["O", 0.024, 0.5298, 0.6417], ["O", 0.3215, 0.6493, 0.9583], ["Mg", 0.1236, 0.8014, 0.8877], ["Mg", 0.0108, 0.5341, 0.7082], ["O", 0.1669, 0.3317, 0.6393], ["La", 0.8403, 0.1918, 0.7218], ["O", 0.6639, 0.835, 0.6416], ["O", 0.1679, 0.3142, 0.9598], ["O", 0.6455, 0.3377, 0.9589], ["O", 0.6157, 0.0518, 0.8074], ["O", 0.4091, 0.9291, 0.755], ["Mg", 0.6468, 0.2085, 0.7808], ["Mg", 0.2993, 0.0986, 0.8796], ["Mg", 0.7862, 0.4585, 0.8308], ["O", 0.0049, 0.5039, 0.9599], ["Mg", 0.8567, 0.3576, 0.6584], ["Mg", 0.311, 0.0181, 0.7713], ["O", 0.341, 0.657, 0.6408], ["Mg", 0.1525, 0.0119, 0.6617], ["O", 0.62, 0.1471, 0.9083], ["O", 0.9839, 0.2001, 0.8388], ["O", 0.5115, 0.9934, 0.6394], ["O", 0.4652, 0.1979, 0.7875], ["O", 0.0673, 0.2988, 0.7526], ["O", 0.8212, 0.1562, 0.9602], ["Mg", 0.3355, 0.3062, 0.9459], ["La", 0.2976, 0.4858, 0.7828], ["Mg", 0.7043, 0.3764, 0.7163], ["O", 0.803, 0.3181, 0.8575], ["O", 0.8491, 0.5398, 0.6874], ["O", 0.6796, 0.5123, 0.8009], ["O", 0.5138, 0.3534, 0.6924], ["O", 0.9092, 0.8571, 0.8027], ["O", 0.4428, 0.7043, 0.7708], ["La", 0.6749, 0.6979, 0.8241], ["O", 0.3154, 0.1717, 0.6394], ["La", 0.8828, 0.6061, 0.7726], ["O", 0.8356, 0.0187, 0.6879], ["Mg", 0.1899, 0.3378, 0.8437], ["Mg", 0.0066, 0.1713, 0.6618], ["La", 0.4649, 0.9252, 0.8771], ["Mg", 0.9856, 0.6898, 0.6576], ["Mg", 0.4798, 0.1474, 0.9372], ["O", 0.6625, 0.6926, 0.6937], ["Mg", 0.1758, 0.4877, 0.6589], ["O", 0.9995, 0.0125, 0.6397], ["O", 0.1676, 0.8136, 0.9614], ["Mg", 0.9888, 0.405, 0.7719], ["O", 0.2273, 0.2214, 0.8694], ["O", 0.0057, 0.0041, 0.9598], ["Mg", 0.5355, 0.3896, 0.7707], ["O", 0.0361, 0.381, 0.6907], ["O", 0.9451, 0.7914, 0.7423], ["O", 0.1914, 0.0437, 0.7455], ["La", 0.5125, 0.1864, 0.6609], ["O", 0.7406, 0.9608, 0.75], ["O", 0.169, 0.8475, 0.641], ["O", 0.6777, 0.4759, 0.8656], ["O", 0.3483, 0.5087, 0.6894], ["Mg", 0.155, 0.9648, 0.9419], ["O", 0.0153, 0.3241, 0.9144]]}, "definitions": "The barrier for holes is the channel's valence edge less the insulator's, and that for electrons is the insulator's conduction edge less the channel's. By our own rule, the glass's valence edge passes over one filled level for every 20 anions, which in oxides usually puts it 0.2 to 0.7 eV under the highest, and with nitrogen can put it further. Its conduction edge passes over up to as many empty levels that are spread over fewer than ten atoms.", "run_times": ["r²SCAN and HSE06 on the channel's crystal (4 atoms): 11 s on 16 vCPUs (Intel Xeon).", "melt, quench and vibrations of the glass with PET-MAD, 6 runs (126 atoms): 1,002 to 2,464 s each on 4 vCPUs (AMD EPYC, Intel Xeon).", "r²SCAN relaxation of the glass in the DFT code, 6 runs (126 atoms): 178 to 383 s each on 16 vCPUs (AMD EPYC, Intel Xeon).", "levels of the glass in the DFT code, once with HSE06 and twice with dielectric-dependent PBE0, 6 runs (126 atoms): 284 to 640 s each on 16 vCPUs (AMD EPYC, Intel Xeon).", "melt and quench of the insulator on the channel with PET-MAD, 10 runs (303 atoms): 754 to 2,238 s each on 16 vCPUs (AMD EPYC, Intel Xeon).", "r²SCAN relaxation of the stack in the DFT code, 10 runs (393 atoms): 368 to 1,108 s each on 16 vCPUs (AMD EPYC, Intel Xeon)."]}